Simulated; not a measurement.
{"material": "amorphous Hf₇₆Ti₁₃Al₁₁ oxide", "family": "optical oxide films and glasses", "design": {"base": "Hf", "second": "Al", "second_percent": 11, "third": "Ti", "third_percent": 13, "fourth": null, "fourth_percent": 0}, "nominal_atomic_percent": {"Al": 3.74, "Hf": 25.81, "O": 66.04, "Ti": 4.41}, "method": "One cell of this glass, which learned potentials quenched from the melt and DFT then relaxed. One cell's values scatter about the glass's. Springs kept the hot anions from pairing. So fast a quench leaves more disorder than a real glass has, and the composition may really crystallise or unmix. VASP then calculated the cells in r²SCAN+rVV10 at one k-point, without spin. A cell counts as relaxed if no force is over 0.15 eV/Å. A learned potential proposes how the ions follow a strain or a field, and directions in which it slides are pinned. That can leave one cell's modulus a fifth too high. The moduli are Voigt's averages, an upper bound. Neighbours are counted within 1.32 times the cation's usual distance to its three nearest anions, and their means are over the cations. The mean bond length averages each kind of bond's median. The formation energy is from the elements' crystals and molecules, whose runs had their own cutoff and k-meshes, with no correction. The electrons' responses are plain r²SCAN's. The spectrum is of independent electrons on a finer mesh, with the empty bands raised by HSE06's shift. Tauc's line is fitted where α is 30,000 to 200,000 per cm, and no gap is given where it ends well below the cells' lowest transitions. The index is at 633 nm, from ε∞ in a finite field, with that spectrum's dispersion.", "check_against_measurements": {"summary": "Against measurements on dense films and bulk glasses of oxides and oxynitrides, this method's mean error, and its root-mean-square error in a change, were: density 1% low and 5% (45 cases); Young's modulus 18% low and 21% (29 cases); index 1% high and 3% (34 cases); dielectric constant κ 3% low and 37% (76 cases); Tauc gap 13% low and 23% (31 cases, and 1 with no value). Over amorphous materials of all sorts, they were 1% high and 2% for 50 bond lengths, and 1% high and 13% for 53 coordination numbers. No formation energy or thermal conductivity was compared.", "properties": {"density": {"bar": "met", "least_change_taken_as_resolved": "12%"}, "Young's modulus": {"bar": "missed, with an error in a change of 21% (23% among films), against a bar of 11% and 64% for predicting no change", "least_change_taken_as_resolved": "26%"}, "refractive index": {"bar": "missed, with an error in a change of 4.1% among films, against a bar of 3.5% and 19% for predicting no change", "least_change_taken_as_resolved": "7%"}, "dielectric constant κ": {"bar": "missed, with an error in a change of 37% (45% among films), against a bar of 15% and 90% for predicting no change", "least_change_taken_as_resolved": "57%"}, "Tauc gap": {"bar": "missed, with an error in a change of 23%, against a bar of 9% and 39% for predicting no change", "least_change_taken_as_resolved": "26%"}, "mean bond length": {"bar": "missed, with an error in a change of 2.7% among films, against a bar of 2% and 22% for predicting no change", "least_change_taken_as_resolved": "4%"}, "mean coordination number": {"bar": "missed, with an error in a change of 13% (15% among films), against a bar of 10% and 69% for predicting no change", "least_change_taken_as_resolved": "17%"}}}, "atoms_in_the_cell": {"Al": 4, "Hf": 26, "O": 66, "Ti": 4}, "density_g_per_cm3": 8.242, "youngs_modulus_gpa": 158.211, "mean_coordination": 6.088, "mean_bond_length_angstrom": 2.058, "formation_energy_ev_per_atom": -3.633, "static_dielectric_constant": 17.859, "refractive_index": 2.093, "tauc_gap_ev": 4.157, "bulk_modulus_gpa": 116.884, "shear_modulus_gpa": 62.072, "electronic_dielectric_constant": 4.246, "hse06_gap_between_levels_at_gamma_ev": 4.47, "failures": [], "structure_from_the_learned_potential": {"cubic_cell_side_angstrom": 10.692, "positions_angstrom": {"Al": [[2.188, 10.173, 4.816], [2.904, 6.882, 8.566], [4.559, 7.559, 6.248], [0.323, 0.648, 3.302]], "Hf": [[5.864, 9.839, 0.535], [6.551, 1.89, 9.141], [6.329, 5.401, 5.473], [9.329, 3.695, 2.708], [0.105, 6.991, 1.057], [10.037, 2.221, 5.562], [4.216, 2.244, 5.921], [7.004, 0.339, 5.938], [3.499, 6.728, 0.929], [5.422, 8.87, 3.763], [1.016, 2.424, 8.338], [1.973, 7.154, 4.2], [3.711, 2.018, 0.438], [7.107, 6.369, 1.251], [2.276, 4.642, 6.147], [8.508, 9.05, 2.829], [4.293, 4.285, 2.878], [6.48, 7.717, 8.918], [1.214, 9.632, 9.705], [9.066, 10.53, 8.421], [4.035, 10.176, 7.643], [10.024, 7.324, 8.618], [1.039, 3.894, 0.579], [8.938, 1.044, 0.742], [5.166, 4.794, 8.601], [8.582, 4.454, 9.624]], "O": [[10.187, 7.297, 6.548], [0.843, 5.702, 5.046], [2.415, 0.138, 8.558], [9.008, 7.31, 1.912], [7.699, 1.149, 7.683], [0.046, 2.33, 3.658], [0.008, 9.372, 7.976], [6.848, 5.827, 9.797], [5.339, 9.291, 6.045], [0.341, 0.25, 5.082], [1.966, 0.09, 3.139], [0.392, 3.782, 6.693], [8.261, 1.616, 5.155], [2.107, 2.563, 10.045], [8.122, 6.094, 5.466], [9.693, 8.579, 4.291], [3.372, 8.899, 3.939], [5.662, 1.49, 4.643], [4.287, 6.569, 9.697], [5.335, 9.369, 9.127], [4.461, 8.451, 1.604], [1.451, 8.699, 5.461], [4.789, 3.211, 9.722], [3.031, 5.231, 7.959], [2.631, 2.753, 7.094], [9.308, 4.052, 4.751], [8.159, 4.688, 1.246], [6.989, 3.785, 8.382], [2.804, 3.469, 1.614], [1.785, 5.814, 0.314], [3.133, 6.009, 2.874], [5.707, 6.557, 7.32], [6.849, 8.103, 0.164], [3.251, 0.386, 5.859], [5.195, 5.601, 1.434], [1.326, 7.463, 8.835], [9.231, 5.433, 7.854], [6.779, 7.846, 2.718], [1.409, 8.032, 2.389], [10.427, 0.468, 9.981], [5.476, 7.064, 4.781], [7.929, 2.142, 2.389], [10.3, 2.57, 1.23], [6.039, 4.414, 3.84], [7.701, 0.086, 9.965], [0.042, 5.042, 2.042], [10.358, 8.526, 10.501], [10.604, 3.696, 9.481], [5.124, 4.036, 6.618], [5.101, 2.48, 2.069], [8.102, 2.559, 10.276], [10.298, 1.357, 7.461], [3.304, 3.626, 4.632], [5.282, 0.903, 10.46], [9.687, 6.092, 10.244], [9.893, 10.543, 2.23], [5.044, 10.573, 2.41], [2.704, 0.219, 0.701], [7.403, 10.539, 1.672], [7.101, 9.999, 4.123], [5.267, 1.153, 7.385], [2.45, 8.498, 0.222], [8.652, 9.887, 6.425], [3.24, 6.428, 5.643], [8.251, 8.409, 8.504], [3.529, 8.2, 7.548]], "Ti": [[10.286, 9.069, 5.897], [2.813, 9.52, 1.899], [6.304, 1.312, 2.875], [9.727, 5.496, 6.034]]}}, "structure_relaxed_by_dft": {"cubic_cell_side_angstrom": 10.65, "positions_angstrom": {"Al": [[2.18, 10.137, 4.78], [2.863, 6.832, 8.541], [4.528, 7.499, 6.212], [0.354, 0.715, 3.272]], "Hf": [[5.868, 9.802, 0.542], [6.514, 1.877, 9.111], [6.327, 5.369, 5.472], [9.337, 3.732, 2.696], [0.206, 7.043, 0.968], [9.975, 2.213, 5.549], [4.207, 2.225, 5.903], [6.975, 0.322, 5.919], [3.558, 6.663, 0.922], [5.413, 8.83, 3.756], [1.003, 2.369, 8.322], [1.921, 7.099, 4.193], [3.69, 1.978, 0.457], [7.154, 6.375, 1.219], [2.262, 4.59, 6.131], [8.513, 9.019, 2.815], [4.299, 4.258, 2.872], [6.421, 7.686, 8.866], [1.193, 9.637, 9.705], [9.02, 10.479, 8.39], [4.002, 10.119, 7.598], [9.959, 7.314, 8.566], [1.058, 3.888, 0.569], [8.916, 1.068, 0.747], [5.137, 4.759, 8.581], [8.557, 4.44, 9.591]], "O": [[10.198, 7.261, 6.522], [0.82, 5.624, 5.0], [2.379, 0.137, 8.501], [9.018, 7.311, 1.86], [7.675, 1.154, 7.647], [0.089, 2.386, 3.677], [0.018, 9.342, 7.935], [6.827, 5.806, 9.753], [5.303, 9.227, 6.009], [0.35, 0.253, 5.039], [2.0, 0.156, 3.116], [0.379, 3.752, 6.681], [8.223, 1.565, 5.069], [2.108, 2.53, 10.015], [8.098, 6.137, 5.437], [9.646, 8.524, 4.302], [3.347, 8.866, 3.881], [5.639, 1.466, 4.64], [4.297, 6.571, 9.637], [5.296, 9.34, 9.092], [4.382, 8.445, 1.512], [1.478, 8.667, 5.46], [4.756, 3.189, 9.719], [3.007, 5.182, 7.958], [2.611, 2.715, 7.07], [9.203, 4.031, 4.758], [8.165, 4.667, 1.216], [6.949, 3.763, 8.337], [2.807, 3.448, 1.619], [1.84, 5.77, 0.282], [3.11, 6.004, 2.848], [5.682, 6.509, 7.277], [6.839, 8.083, 0.134], [3.247, 0.375, 5.828], [5.224, 5.574, 1.448], [1.305, 7.442, 8.866], [9.163, 5.413, 7.815], [6.748, 7.843, 2.659], [1.242, 8.091, 2.527], [10.412, 0.536, 9.917], [5.435, 6.997, 4.734], [7.927, 2.176, 2.371], [10.295, 2.564, 1.257], [6.037, 4.361, 3.849], [7.663, 0.088, 9.939], [0.072, 5.077, 2.01], [10.223, 8.571, 10.411], [10.563, 3.68, 9.455], [5.083, 4.01, 6.601], [5.097, 2.459, 2.067], [8.079, 2.551, 10.229], [10.243, 1.328, 7.411], [3.301, 3.602, 4.609], [5.249, 0.884, 10.423], [9.665, 6.09, 10.2], [9.887, 10.527, 2.231], [5.081, 10.523, 2.413], [2.647, 0.127, 0.635], [7.409, 10.526, 1.683], [7.094, 9.932, 4.12], [5.243, 1.135, 7.377], [2.196, 8.338, 0.367], [8.624, 9.847, 6.402], [3.202, 6.386, 5.636], [8.191, 8.381, 8.435], [3.504, 8.141, 7.524]], "Ti": [[10.27, 9.051, 5.882], [2.714, 9.436, 1.927], [6.333, 1.316, 2.888], [9.687, 5.478, 6.007]]}}, "run_times": ["melt and quench on the learned potential PET-MAD-S 1.6 (with VASP's single points, to correct its pressure), 6 runs (98 to 103 atoms): 4,903 to 10,305 s each on 4 vCPUs (AMD EPYC).", "r²SCAN+rVV10 relaxation in VASP, 6 runs (98 to 103 atoms): 448 to 1,556 s each on 16 vCPUs (AMD EPYC, Intel Xeon).", "r²SCAN response to a field in VASP, 4 runs (100 to 103 atoms): 816 to 2,543 s each on 16 vCPUs (AMD EPYC, Intel Xeon).", "r²SCAN+rVV10 force constants in VASP, 4 runs (100 to 103 atoms): 657 to 1,148 s each on 16 vCPUs (AMD EPYC, Intel Xeon).", "r²SCAN+rVV10 elastic constants in VASP, 6 runs (98 to 103 atoms): 1,079 to 3,496 s each on 16 vCPUs (AMD EPYC, Intel Xeon).", "HSE06 levels in VASP, 4 runs (100 to 103 atoms): 155 to 318 s each on 16 vCPUs (AMD EPYC, Intel Xeon).", "r²SCAN optical spectrum in VASP, 4 runs (100 to 103 atoms): 604 to 1,059 s each on 16 vCPUs (AMD EPYC)."]}